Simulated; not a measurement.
{"formula": "MgCrSe2", "space_group": "P4/mmm", "property": "magnetic ground state among collinear orders", "method": {"name": "r²SCAN", "program": "dft", "known_error": "On metals of V to Ni other than oxides and halides in our tests, it told rightly whether a magnet has a net moment or is an antiferromagnet in 82 of 96, made strong magnets' net moments 14% too large on average, and gave moments to 13 of 22 that have no magnetic order. Its competing phases and elements may have used any of our builds. Put on one zero, their energies agreed within 0.13 meV per atom in nine of ten, but about one magnetic run in fifty ended in another state."}, "notes": ["The moments are spins alone, and a site's is that within a sphere whose radius is about 0.4 of its atom's shortest bond.", "A label such as Se2 counts that element's sites, in the structure's order.", "Plain r²SCAN's moments in the antiferromagnetic metals that we tested were about right where the measured ones are large, but 1 to 2 μB too high where those are about 2 μB or less. Plain r²SCAN also gives moments, small or large, to many metals that have no magnetic order.", "Without a U, r²SCAN can turn an insulating sulfide or selenide with moments into a metal, as r²SCAN did GaV₄S₈ in our tests, though most such metals had no gap in HSE06 either.", "r²SCAN puts the magnetic metals Cr, Fe and Co too low in energy beside many of their compounds, so this crystal's energy above the hull may be too high."], "caution": "Some of these results are doubtful; see the notes after them.", "structure": {"cell": {"a": 3.815, "c": 5.395}, "sites": [["Mg", "1a", 0, 0, 0], ["Cr", "1d", 0.5, 0.5, 0.5], ["Se", "1b", 0, 0, 0.5], ["Se", "1c", 0.5, 0.5, 0]], "relaxed_in": "r²SCAN", "starting_structure": "a calculated one from the Alexandria database"}, "values": {"magnetic_order": "antiferromagnetic", "kind_of_order_is_decided_in_this_method": true, "net_moment_μB_per_formula_unit": 0.0, "site_moments_μB": {"Cr": [3.68, -3.68], "Se2": [0.04, -0.04]}, "list_of_orders": [{"order": "parallel spins", "energy_meV_per_magnetic_atom": 0}, {"order": "the ground state's order (spins opposed in all of the Cr–Cr pairs at 3.82 Å, none at 5.39 Å and none at 5.41 Å)", "energy_meV_per_magnetic_atom": 4.1}, {"order": "spins opposed in none of the Cr–Cr pairs at 3.82 Å, half at 5.39 Å and none at 5.41 Å", "energy_meV_per_magnetic_atom": 51}, {"order": "spins opposed in all of the Cr–Cr pairs at 3.82 Å, all at 5.39 Å and none at 5.41 Å", "energy_meV_per_magnetic_atom": 108}, {"order": "spins opposed in half of the Cr–Cr pairs at 3.82 Å, all at 5.39 Å and all at 5.41 Å", "energy_meV_per_magnetic_atom": 381}]}, "ground_state": {"method": "r²SCAN", "program": "dft", "energy_above_hull_meV_per_atom": 27}, "notes_on_the_results": {"notes": ["By their coarse meshes of k-points, the list's energies can be several meV off.", "Spins are opposed in all of the Cr–Cr pairs at 3.81 Å and in none at 5.40 Å. The spins form alternating (110) layers, 2.7 Å apart. The pairs that Se bridges at over 140° are Cr–Se–Cr at 5.40 Å (180°), all parallel.", "This is the lowest state found from seven collinear starts. The list's distances and energies, per Cr, are from rougher runs with fewer k-points, on the structure relaxed from parallel spins. With the two compared states relaxed and with the full k-points, this state lies 4.3 meV per Cr below parallel spins. The list leaves out further states, from +109 up.", "The Cr ions lie on a symmetry axis and, by a rough count from the net moment, may have their d level partly filled, and no run started from a Jahn–Teller distortion that alternates from ion to ion. So r²SCAN could have missed a gap that needs such a distortion, or an order of the orbitals or charges."]}}